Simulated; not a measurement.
{"formula": "Rb2NaInBr6", "space_group": "I4/m", "property": "Bader charges", "method": {"name": "r²SCAN+rVV10, with Bader's analysis of the density", "program": "our DFT code", "known_error": "In our tests on over 100 crystals, our DFT code's and VASP's mean charges of an element differed by 0.01 e in the median, and by about 0.3 e at most, in perchlorates, where our DFT code's match a calculation with all the electrons."}, "notes": ["A Bader charge is not an oxidation state: in a salt it's usually smaller, and in an alloy it also counts how the atoms share the space.", "Our own script averages the atoms' charges, and gives any maximum of the density on a bond between two like atoms of a non-metal or metalloid to those atoms.", "The remaining notes are on the crystal's structure and ground state.", "The gap of a halide in r²SCAN+rVV10 is typically 25 to 35% too narrow, by our tests."], "structure": {"cell": {"a": 7.581, "c": 11.276}, "sites": [["Rb", "4d", 0, 0.5, 0.25], ["Na", "2a", 0, 0, 0], ["In", "2b", 0, 0, 0.5], ["Br", "4e", 0, 0, 0.2604], ["Br", "8h", 0.1994, 0.3174, 0]], "relaxed_in": "r²SCAN+rVV10", "starting_structure": "a calculated one from the Open Quantum Materials Database"}, "values": {"mean_charges_e": {"Rb": 0.87, "Na": 0.87, "In": 1.56, "Br": -0.69}, "mean_basin_volumes_Å3": {"Rb": 30.2, "Na": 9.1, "In": 14.9, "Br": 39.9}}, "ground_state": {"method": "r²SCAN+rVV10", "program": "our DFT code", "energy_above_hull_meV_per_atom": 6, "magnetic_order": "none"}, "run_times": {"this_property": ["Our DFT code, r²SCAN+rVV10 single point with Bader charges (10 atoms, 5×5×5 k-mesh): 16 s on 4 vCPUs (Intel Xeon)."]}}